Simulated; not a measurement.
{"formula": "Rb2CoCl5", "space_group": "P2/m", "property": "electric field gradients and quadrupole couplings", "method": {"name": "r²SCAN+U+rVV10 (U = 2.3 eV on Co)", "program": "dft", "known_error": "In our tests on 74 crystals, none a known magnet or with a U, 83 quadrupole couplings lay typically 10% from the measured ones, but small ones can be far off, and in four salts with nearly degenerate d orbitals Fe's Mössbauer splittings were mostly 1.6 to 3 times too large."}, "notes": ["The gradients are for atoms at rest. Vzz is the tensor's principal value of largest size. A coupling is the size of eQVzz/h, for the isotope's tabulated quadrupole moment Q (Stone, IAEA, INDC(NDS)-0833, 2021). A site's number counts its element's sites in the structure's order.", "The gradients are those of the magnetic state, whose order, uneven filling of the orbitals or slight distortion can give a site a gradient or an asymmetry that the structure's symmetry forbids. Where it makes a site's atoms differ, the largest is given. An NQR line leaves out the hyperfine field of that order, which would split it.", "The remaining notes are on the crystal's structure and ground state.", "In our tests on five chlorides and bromides, the gap in r²SCAN with a U was up to 1.5 eV too narrow.", "r²SCAN+U+rVV10 can choose the wrong magnetic order, or give one to a crystal that really has none.", "With a U, an order of the d orbitals can distort a crystal far more than it really does."], "caution": "The crystal's structure or ground state is in some doubt; see the notes after the results.", "values": {"sites": {"Rb1": {"Vzz_1e21_V_per_m2": 4.12, "asymmetry": 0.08, "isotope": "87Rb", "quadrupole_coupling_size_MHz": 13.3, "highest_NQR_line_MHz": 6.66}, "Rb2": {"Vzz_1e21_V_per_m2": 3.98, "asymmetry": 0.12, "isotope": "87Rb", "quadrupole_coupling_size_MHz": 12.8, "highest_NQR_line_MHz": 6.44}, "Co": {"Vzz_1e21_V_per_m2": 10.0, "asymmetry": 0.06, "isotope": "59Co", "quadrupole_coupling_size_MHz": 102, "highest_NQR_line_MHz": 21.8}, "Cl1": {"Vzz_1e21_V_per_m2": 13.1, "asymmetry": 0.1, "Vzz_axis": "along a (towards a neighbouring Co)", "isotope": "35Cl", "quadrupole_coupling_size_MHz": 25.8, "highest_NQR_line_MHz": 12.9}, "Cl2": {"Vzz_1e21_V_per_m2": 19.0, "asymmetry": 0.16, "Vzz_axis": "towards a neighbouring Co", "isotope": "35Cl", "quadrupole_coupling_size_MHz": 37.5, "highest_NQR_line_MHz": 18.8}}}, "structure": {"cell": {"a": 4.943, "b": 6.808, "c": 6.783, "beta": 90.17}, "sites": [["Rb", "1a", 0, 0, 0], ["Rb", "1f", 0, 0.5, 0.5], ["Co", "1e", 0.5, 0.5, 0], ["Cl", "1b", 0, 0.5, 0], ["Cl", "4o", 0.498, 0.2622, 0.2371]], "relaxed_in": "r²SCAN+U+rVV10 (U = 2.3 eV on Co)", "starting_structure": "a calculated one, made by putting other elements into a structure from the Materials Project or the Crystallography Open Database and relaxing it with the learned potential PET-OMat"}, "ground_state": {"method": "r²SCAN+U+rVV10", "program": "dft", "energy_above_hull_meV_per_atom": 52, "magnetic_order": "antiferromagnetic"}, "notes_on_the_results": {"notes": ["By Löwdin's projections, Cl1's p orbital along the axis of Vzz holds 1.77 electrons, and the two across it 1.96 each on average; Cl2's p orbital along the axis of Vzz holds 1.64 electrons, and the two across it 1.95 each on average. These counts move charge from anions to cations, so they compare only between sites with like neighbours, and to about 0.03 electron. In our tests such counts followed large changes of a gradient, but not always those of about 10%.", "The remaining notes are on the crystal's structure and ground state.", "The crystal's structure is within 0.1 Å of space group P4/mmm.", "The crystal's relaxation began in space group P4/mmm with 8 atoms in the primitive cell, and didn't keep that symmetry.", "The electrons with a U may settle in several states, and this is the lowest that a search found in this cell."]}, "run_times": {"this_property": ["r²SCAN+U+rVV10 single point with electric field gradients (16 atoms, 90 k-points, spin-polarised): 52 s on 16 vCPUs (Intel Xeon).", "r²SCAN+U+rVV10 single point (16 atoms, 90 k-points, spin-polarised): 89 s on 16 vCPUs (Intel Xeon).", "Together these used 38 vCPU-minutes."]}}